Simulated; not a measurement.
{"formula": "NbFe2B4", "space_group": "Immm", "property": "magnetic ground state among collinear orders", "method": {"name": "r²SCAN", "program": "dft", "known_error": "On metals of V to Ni other than oxides and halides in our tests, it told rightly whether a magnet has a net moment or is an antiferromagnet in 82 of 96, made strong magnets' net moments 14% too large on average, and gave moments to 13 of 22 that have no magnetic order. Its competing phases and elements may have used any of our builds. Put on one zero, their energies agreed within 0.13 meV per atom in nine of ten, but about one magnetic run in fifty ended in another state."}, "notes": ["The moments are spins alone, and a site's is that within a sphere whose radius is about 0.4 of its atom's shortest bond.", "r²SCAN puts the magnetic metals Cr, Fe and Co too low in energy beside many of their compounds, so one that has been made can seem unstable, most of all where that element is among its competing phases.", "Plain r²SCAN's moments in the antiferromagnetic metals that we tested were about right where the measured ones are large, but 1 to 2 μB too high where those are about 2 μB or less. Plain r²SCAN also gives moments, small or large, to many metals that have no magnetic order."], "caution": "Some of these results are doubtful; see the notes after them.", "values": {"magnetic_order": "antiferromagnetic", "kind_of_order_is_decided_in_this_method": true, "net_moment_μB_per_formula_unit": 0.0, "site_moments_μB": {"Fe": [2.01, -2.01]}, "list_of_orders": [{"order": "the ground state's order (spins opposed in half of the Fe–Fe pairs at 2.68 Å, none at 3.02 Å and all at 4.75 Å)", "energy_meV_per_magnetic_atom": -40}, {"order": "spins opposed in all of the Fe–Fe pairs at 2.68 Å, none at 3.02 Å and none at 4.75 Å", "energy_meV_per_magnetic_atom": -36}, {"order": "spins opposed in all of the Fe–Fe pairs at 2.68 Å, none at 3.02 Å and all at 4.75 Å", "energy_meV_per_magnetic_atom": -24}, {"order": "spins opposed in half of the Fe–Fe pairs at 2.68 Å, none at 3.02 Å and none at 4.75 Å", "energy_meV_per_magnetic_atom": -6.7}, {"order": "parallel spins (1.5 μB on Fe)", "energy_meV_per_magnetic_atom": 0}]}, "structure": {"cell": {"a": 2.999, "b": 3.187, "c": 12.718}, "sites": [["Nb", "2a", 0, 0, 0], ["Fe", "4j", 0.5, 0, 0.1855], ["B", "4i", 0, 0, 0.4265], ["B", "4j", 0.5, 0, 0.3514]], "relaxed_in": "r²SCAN", "starting_structure": "a calculated one, made by putting other elements into a structure from the Materials Project or the Crystallography Open Database and relaxing it with the learned potential PET-OMat"}, "ground_state": {"method": "r²SCAN", "program": "dft", "energy_above_hull_meV_per_atom": 33}, "notes_on_the_results": {"notes": ["By their coarse meshes of k-points, the list's energies can be several meV off.", "Spins are opposed in half of the Fe–Fe pairs at 2.73 Å and in none at 3.00 Å. The spins form (011) layers 1.1 to 1.9 Å apart, two up and two down.", "This is the lowest state found from 16 collinear starts. The list's distances and energies, per Fe, are from rougher runs with fewer k-points, on the structure relaxed from parallel spins. With the two compared states relaxed and with the full k-points, this state lies 53 meV per Fe below parallel spins. The list leaves out further states, from +6.4 up.", "In its magnetic order, a distortion shifts atoms by up to 0.01 Å, which is averaged out in the structure that is given."]}}